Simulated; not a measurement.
{"material": "amorphous Al₀.₈La₀.₂O₀.₉₁N₀.₃₉ on InP", "family": "amorphous insulators on silicon, germanium and other cubic channels", "design": {"channel": "InP", "host": "Al", "guest": "La", "share": 0.2, "nitrogen": 0.3}, "what": "one periodic stack of amorphous Al₀.₈La₀.₂O₀.₉₁N₀.₃₉ and InP(001), with two interfaces", "formula": "Al59In48La15N32O75P40", "method": "A stack is periodic, with two abrupt interfaces on InP(001), and has no native oxide, interlayer, hydrogen or fixed charge. Both of the channel's faces end in In. The insulator has just enough extra anions to take the electrons of the faces' cut bonds. The insulator was melted and quenched between the faces by the learned potential PET-MAD, with every mass set to 25 u, under restraints that keep the channel whole, its back bonds free of anions, the anions apart and the film unpolarised. Then r²SCAN relaxed it for up to about eight steps at one k-point, with the channel's inner planes held, and lined up the two sides by the potentials at their atoms. The insulator's edges are medians over 6 cells of the glass alone, which PET-MAD quenched and r²SCAN relaxed. They are from PBE0 with 1/ε∞ of exact exchange, in one snapshot of PET-MAD's zero-point and 300 K vibrations. The channel's edges are HSE06's at r²SCAN's lattice, with the valence edge raised as spin–orbit coupling raises r²SCAN's. The code is our DFT code, but for the channel's lattice and spin–orbit shift and the glass's ε∞, which are VASP's.", "check_against_measurements": {"summary": "This method failed its check, against internal photoemission from one group on 12 channels and photoemission from seven groups on silicon. Between channels, a change in the insulator's conduction edge over the channel's valence edge was 0.68 eV off (root mean square), where 0.5 was allowed and predicting no change gives 0.70. A change of insulator was 0.69 eV off for electrons, against 0.64, and 0.87 for holes, against 0.92. Without silica, both were about twice as far off as predicting no change. Against internal photoemission, the conduction edges of insulators other than silica lay 0.5 eV too low on silicon, on average, and 0.5 eV too high on germanium. Barriers for holes were 0.7 eV too high on average, and Al₂O₃'s and HfO₂'s on silicon 0.9 to 2.3 eV too high. Nine of the alloy channels weren't compared, SiGe among them. The channel's gap, which the barrier for electrons subtracts, is unchecked, as are the density, the permittivity and the bonds.", "properties": {}}, "caveats": ["The potential feels no long-range field, and it sets where the ions near the interface end up, and so the interface's dipole. Melting eight pairs again in r²SCAN moved their mean barriers by up to 0.7 eV, and the standard errors leave that out.", "A stack has a gap if r²SCAN gives it over 0.3 eV at its one k-point. The others are averaged in, and the mean is unsound if they are the majority.", "By our own rule, a cell is partly crystallised if its cations' strongest Bragg peak is over half a perfect crystal's. Glassy ones have 0.15 to 0.4 of it, and some lie between.", "The hybrid's gaps of these glasses can miss those of real films by about 2 eV either way. Silica's is 9.9 eV against a measured 8.9 (Afanas'ev and Stesmans, 2000)."], "against_photoemission": "This very pair wasn't compared. In the check's Al₂O₃ on InP, the insulator's conduction edge over the channel's valence edge is within 0.1 eV of one group's measured value, and the barrier for holes is 1.08 eV above what follows from that group's gap of the insulator. Nitrogen moves the valence edge, and this design may miss by another amount.", "this_stack": {"electron_barrier_ev": 2.716, "hole_barrier_ev": 0.939, "r2scan_gap_at_one_k_point_ev": 1.291}, "mean_of_all_stacks": {"electron_barrier_ev": 2.429, "hole_barrier_ev": 1.226, "percent_with_a_gap": 90.0}, "partly_crystallised": false, "strongest_bragg_peak_of_the_cations": 0.124, "mean_atom_of_the_channel_faces": {"bonds_to_insulator_anions": 2.188, "bonds_to_insulator_cations": 0.562, "bonds_along_the_face": 0.0, "share_with_under_four_bonds": 0.062}, "largest_force_left_ev_angstrom": 0.097, "quench_ps": 13.8, "structure_from_learned_potential": {"lattice_angstrom": [[11.81, 0.0, 0.0], [0.0, 11.81, 0.0], [0.0, 0.0, 34.139]], "sites_fractional": [["In", 0.0313, 0.0212, 0.4305], ["In", 0.245, 0.2538, 0.43], ["In", 0.9861, 0.4857, 0.4277], ["In", 0.251, 0.7498, 0.4408], ["In", 0.5669, 0.0405, 0.4369], ["In", 0.7622, 0.2655, 0.4189], ["In", 0.4605, 0.4526, 0.4292], ["In", 0.7838, 0.767, 0.443], ["P", 0.1254, 0.3766, 0.386], ["P", 0.3951, 0.1316, 0.3933], ["P", 0.1468, 0.8772, 0.391], ["P", 0.3775, 0.6262, 0.3943], ["P", 0.6229, 0.3852, 0.3834], ["P", 0.8913, 0.1257, 0.3855], ["P", 0.6399, 0.8761, 0.3963], ["P", 0.8763, 0.6332, 0.3908], ["In", 0.004, 0.2531, 0.3424], ["In", 0.2643, 0.0083, 0.3476], ["In", 0.008, 0.7574, 0.3483], ["In", 0.2546, 0.507, 0.3458], ["In", 0.5016, 0.2508, 0.3437], ["In", 0.7544, 0.9996, 0.3466], ["In", 0.5048, 0.7534, 0.3492], ["In", 0.7566, 0.5101, 0.3448], ["P", 0.125, 0.125, 0.3027], ["P", 0.375, 0.375, 0.3027], ["P", 0.125, 0.625, 0.3027], ["P", 0.375, 0.875, 0.3027], ["P", 0.625, 0.125, 0.3027], ["P", 0.875, 0.375, 0.3027], ["P", 0.625, 0.625, 0.3027], ["P", 0.875, 0.875, 0.3027], ["In", 0.0, 0.0, 0.2595], ["In", 0.25, 0.25, 0.2595], ["In", 0.0, 0.5, 0.2595], ["In", 0.25, 0.75, 0.2595], ["In", 0.5, 0.0, 0.2595], ["In", 0.75, 0.25, 0.2595], ["In", 0.5, 0.5, 0.2595], ["In", 0.75, 0.75, 0.2595], ["P", 0.125, 0.375, 0.2162], ["P", 0.375, 0.125, 0.2162], ["P", 0.125, 0.875, 0.2162], ["P", 0.375, 0.625, 0.2162], ["P", 0.625, 0.375, 0.2162], ["P", 0.875, 0.125, 0.2162], ["P", 0.625, 0.875, 0.2162], ["P", 0.875, 0.625, 0.2162], ["In", 0.0, 0.25, 0.173], ["In", 0.25, 0.0, 0.173], ["In", 0.0, 0.75, 0.173], ["In", 0.25, 0.5, 0.173], ["In", 0.5, 0.25, 0.173], ["In", 0.75, 0.0, 0.173], ["In", 0.5, 0.75, 0.173], ["In", 0.75, 0.5, 0.173], ["P", 0.125, 0.125, 0.1297], ["P", 0.375, 0.375, 0.1297], ["P", 0.125, 0.625, 0.1297], ["P", 0.375, 0.875, 0.1297], ["P", 0.625, 0.125, 0.1297], ["P", 0.875, 0.375, 0.1297], ["P", 0.625, 0.625, 0.1297], ["P", 0.875, 0.875, 0.1297], ["In", 0.0006, 0.0019, 0.0862], ["In", 0.2408, 0.2548, 0.0844], ["In", 0.0022, 0.4993, 0.0851], ["In", 0.2488, 0.7507, 0.0866], ["In", 0.4985, 0.0022, 0.0865], ["In", 0.7542, 0.2475, 0.0856], ["In", 0.5016, 0.5037, 0.0869], ["In", 0.7444, 0.7511, 0.0855], ["P", 0.1165, 0.3767, 0.0366], ["P", 0.3653, 0.1208, 0.045], ["P", 0.1157, 0.8646, 0.0449], ["P", 0.3869, 0.6386, 0.0433], ["P", 0.6324, 0.3845, 0.0455], ["P", 0.8831, 0.1294, 0.0416], ["P", 0.6252, 0.8853, 0.0414], ["P", 0.8739, 0.6252, 0.0444], ["In", 0.9701, 0.2664, 0.9878], ["In", 0.2271, 0.0011, 0.0025], ["In", 0.9478, 0.7906, 0.0007], ["In", 0.2742, 0.4976, 0.0043], ["In", 0.4984, 0.2557, 0.0102], ["In", 0.7882, 0.9725, 0.9994], ["In", 0.4796, 0.7857, 0.9966], ["In", 0.7726, 0.4886, 0.9985], ["La", 0.3838, 0.4554, 0.7625], ["O", 0.6344, 0.442, 0.9112], ["Al", 0.0266, 0.2305, 0.7997], ["N", 0.1089, 0.5979, 0.6449], ["N", 0.8697, 0.3721, 0.8772], ["Al", 0.1707, 0.9216, 0.6501], ["O", 0.9407, 0.8532, 0.4454], ["O", 0.7642, 0.2062, 0.6746], ["N", 0.7996, 0.5651, 0.9426], ["Al", 0.2985, 0.9693, 0.8663], ["O", 0.3324, 0.8368, 0.8854], ["N", 0.5942, 0.456, 0.5952], ["O", 0.7019, 0.6786, 0.7679], ["Al", 0.7808, 0.2574, 0.8565], ["Al", 0.419, 0.9157, 0.702], ["O", 0.7709, 0.4358, 0.7374], ["Al", 0.3673, 0.4737, 0.868], ["Al", 0.8245, 0.1225, 0.4957], ["O", 0.2246, 0.5996, 0.9585], ["La", 0.0038, 0.4556, 0.7464], ["Al", 0.5874, 0.2212, 0.492], ["O", 0.811, 0.1093, 0.8476], ["O", 0.6946, 0.3286, 0.8216], ["O", 0.3631, 0.1278, 0.6075], ["Al", 0.3969, 0.7366, 0.8543], ["Al", 0.964, 0.047, 0.9357], ["Al", 0.1686, 0.5819, 0.8308], ["Al", 0.7029, 0.3874, 0.5634], ["La", 0.8846, 0.7772, 0.7633], ["Al", 0.1939, 0.4863, 0.4917], ["O", 0.3213, 0.226, 0.8304], ["Al", 0.7795, 0.0254, 0.892], ["O", 0.9136, 0.9532, 0.8969], ["Al", 0.2909, 0.0955, 0.6501], ["O", 0.4182, 0.2631, 0.7503], ["N", 0.0804, 0.8467, 0.6124], ["N", 0.8069, 0.3293, 0.9659], ["Al", 0.6229, 0.1493, 0.6646], ["Al", 0.2948, 0.2405, 0.5832], ["N", 0.1977, 0.6468, 0.4896], ["Al", 0.9415, 0.83, 0.8681], ["O", 0.7857, 0.8862, 0.5926], ["O", 0.1741, 0.6211, 0.8811], ["O", 0.1824, 0.0575, 0.7376], ["O", 0.3969, 0.3802, 0.9833], ["Al", 0.7275, 0.9323, 0.5469], ["N", 0.2802, 0.4055, 0.9066], ["N", 0.0294, 0.5445, 0.8086], ["La", 0.3605, 0.0894, 0.7813], ["O", 0.2944, 0.198, 0.6885], ["Al", 0.3366, 0.7248, 0.7684], ["O", 0.2625, 0.7216, 0.8164], ["O", 0.645, 0.9745, 0.8818], ["Al", 0.014, 0.3276, 0.8974], ["Al", 0.056, 0.6798, 0.5145], ["N", 0.4701, 0.6526, 0.5415], ["O", 0.0137, 0.7124, 0.9512], ["N", 0.8965, 0.7103, 0.6358], ["La", 0.1861, 0.7872, 0.9304], ["N", 0.4506, 0.2286, 0.9145], ["Al", 0.5756, 0.6084, 0.5856], ["O", 0.0499, 0.8327, 0.5219], ["N", 0.531, 0.2916, 0.6654], ["O", 0.4627, 0.6533, 0.779], ["O", 0.2943, 0.4098, 0.4607], ["Al", 0.9608, 0.5969, 0.6689], ["O", 0.8003, 0.4617, 0.5276], ["Al", 0.3379, 0.3066, 0.9422], ["O", 0.801, 0.3152, 0.5938], ["Al", 0.7896, 0.6125, 0.5181], ["Al", 0.7596, 0.3212, 0.7728], ["N", 0.0948, 0.855, 0.6914], ["O", 0.0845, 0.8424, 0.7746], ["O", 0.6825, 0.6758, 0.4845], ["O", 0.0895, 0.8311, 0.8636], ["O", 0.8794, 0.8791, 0.8242], ["O", 0.5885, 0.8777, 0.5446], ["O", 0.7623, 0.0788, 0.5416], ["O", 0.1581, 0.0157, 0.5566], ["N", 0.7034, 0.1543, 0.463], ["O", 0.3354, 0.2282, 0.5339], ["O", 0.8625, 0.3775, 0.4514], ["O", 0.0464, 0.442, 0.4879], ["N", 0.2792, 0.4709, 0.8221], ["O", 0.2704, 0.613, 0.7401], ["Al", 0.4442, 0.2164, 0.7031], ["Al", 0.8374, 0.1893, 0.5684], ["O", 0.6867, 0.2305, 0.8984], ["N", 0.9066, 0.3291, 0.7903], ["Al", 0.4732, 0.4129, 0.631], ["O", 0.5804, 0.4634, 0.7742], ["O", 0.8807, 0.7035, 0.8847], ["N", 0.2591, 0.0787, 0.8981], ["O", 0.6202, 0.71, 0.6256], ["N", 0.9283, 0.1131, 0.6022], ["Al", 0.5355, 0.6585, 0.6668], ["La", 0.2559, 0.5591, 0.5942], ["O", 0.9477, 0.6333, 0.7186], ["Al", 0.0832, 0.0955, 0.5922], ["O", 0.4922, 0.1024, 0.4882], ["O", 0.2474, 0.9587, 0.819], ["Al", 0.6434, 0.0582, 0.7534], ["Al", 0.8558, 0.0184, 0.8055], ["O", 0.9711, 0.0976, 0.787], ["Al", 0.1579, 0.8412, 0.8187], ["O", 0.946, 0.0418, 0.4865], ["Al", 0.5588, 0.3216, 0.8961], ["O", 0.9191, 0.6494, 0.4966], ["La", 0.5078, 0.9286, 0.6142], ["N", 0.0994, 0.9924, 0.9569], ["O", 0.5572, 0.0263, 0.794], ["Al", 0.9716, 0.8466, 0.6565], ["La", 0.3049, 0.0508, 0.5061], ["La", 0.2577, 0.696, 0.6828], ["O", 0.2654, 0.7869, 0.5619], ["O", 0.5625, 0.8018, 0.9442], ["O", 0.4856, 0.7936, 0.6811], ["Al", 0.1806, 0.5172, 0.9178], ["N", 0.0221, 0.202, 0.9304], ["O", 0.8762, 0.9563, 0.666], ["La", 0.4376, 0.402, 0.5311], ["Al", 0.1692, 0.2011, 0.7243], ["Al", 0.606, 0.4489, 0.825], ["N", 0.32, 0.8567, 0.7401], ["N", 0.6532, 0.0439, 0.6267], ["O", 0.5196, 0.3434, 0.4714], ["La", 0.9996, 0.3004, 0.6362], ["Al", 0.59, 0.6919, 0.804], ["O", 0.5997, 0.1509, 0.9745], ["O", 0.4949, 0.3927, 0.8538], ["La", 0.4943, 0.0106, 0.9333], ["Al", 0.6713, 0.5487, 0.7441], ["O", 0.1441, 0.0671, 0.6395], ["N", 0.5232, 0.0654, 0.7082], ["Al", 0.9348, 0.6153, 0.923], ["O", 0.0329, 0.4754, 0.9196], ["O", 0.346, 0.8382, 0.4848], ["N", 0.7817, 0.9753, 0.7586], ["O", 0.1445, 0.2375, 0.5912], ["O", 0.8854, 0.2451, 0.5208], ["N", 0.5323, 0.8002, 0.8372], ["O", 0.4374, 0.0355, 0.8583], ["Al", 0.8092, 0.0128, 0.6238], ["Al", 0.6024, 0.7346, 0.5262], ["Al", 0.1395, 0.8685, 0.5633], ["O", 0.9111, 0.4557, 0.6647], ["Al", 0.9369, 0.8933, 0.4948], ["O", 0.0679, 0.6344, 0.5632], ["La", 0.6431, 0.6606, 0.9015], ["O", 0.1753, 0.1129, 0.4578], ["Al", 0.2121, 0.3275, 0.8214], ["Al", 0.9594, 0.4204, 0.8325], ["O", 0.3566, 0.3701, 0.6006], ["Al", 0.9066, 0.3824, 0.5007], ["N", 0.1562, 0.285, 0.7703], ["Al", 0.5566, 0.9524, 0.8394], ["O", 0.6459, 0.5859, 0.8373], ["N", 0.4214, 0.5665, 0.6445], ["Al", 0.7828, 0.4224, 0.9203], ["O", 0.6236, 0.2888, 0.5358], ["La", 0.887, 0.1022, 0.7186], ["Al", 0.3364, 0.7297, 0.5213], ["O", 0.2507, 0.4633, 0.538], ["La", 0.7183, 0.3988, 0.666], ["O", 0.045, 0.2419, 0.6976], ["N", 0.3256, 0.9448, 0.6586], ["Al", 0.7655, 0.739, 0.6059], ["N", 0.7132, 0.6662, 0.5609], ["O", 0.6216, 0.5696, 0.6962], ["O", 0.2485, 0.2075, 0.9666], ["O", 0.4278, 0.6093, 0.8774], ["Al", 0.7244, 0.2013, 0.9513], ["Al", 0.1642, 0.128, 0.9348], ["O", 0.7968, 0.871, 0.5075], ["Al", 0.3623, 0.1729, 0.8757], ["O", 0.7134, 0.1939, 0.7527], ["Al", 0.0364, 0.6929, 0.6084], ["Al", 0.1656, 0.9087, 0.7365], ["N", 0.0743, 0.3073, 0.8471], ["N", 0.805, 0.0696, 0.9452], ["O", 0.3557, 0.9019, 0.9737]]}, "structure_after_r2scan": {"lattice_angstrom": [[11.81, 0.0, 0.0], [0.0, 11.81, 0.0], [0.0, 0.0, 34.139]], "sites_fractional": [["In", 0.0223, 0.0175, 0.4295], ["In", 0.2404, 0.2512, 0.4305], ["In", 0.9779, 0.4817, 0.4272], ["In", 0.2352, 0.7451, 0.4407], ["In", 0.5547, 0.0349, 0.4345], ["In", 0.7505, 0.2627, 0.4175], ["In", 0.4518, 0.4515, 0.429], ["In", 0.7772, 0.7575, 0.4456], ["P", 0.1212, 0.3745, 0.386], ["P", 0.39, 0.1322, 0.3921], ["P", 0.1411, 0.8765, 0.3902], ["P", 0.3708, 0.6257, 0.3949], ["P", 0.6157, 0.3888, 0.3832], ["P", 0.8851, 0.1256, 0.3849], ["P", 0.6369, 0.8707, 0.3964], ["P", 0.8721, 0.6321, 0.3908], ["In", 0.0018, 0.2511, 0.3425], ["In", 0.2622, 0.0067, 0.3476], ["In", 0.0046, 0.7551, 0.3484], ["In", 0.2521, 0.5046, 0.3462], ["In", 0.5005, 0.2505, 0.3436], ["In", 0.7504, 0.9957, 0.3471], ["In", 0.5027, 0.7513, 0.3499], ["In", 0.755, 0.5083, 0.3449], ["P", 0.125, 0.125, 0.3027], ["P", 0.375, 0.375, 0.3027], ["P", 0.125, 0.625, 0.3027], ["P", 0.375, 0.875, 0.3027], ["P", 0.625, 0.125, 0.3027], ["P", 0.875, 0.375, 0.3027], ["P", 0.625, 0.625, 0.3027], ["P", 0.875, 0.875, 0.3027], ["In", 0.0, 0.0, 0.2595], ["In", 0.25, 0.25, 0.2595], ["In", 0.0, 0.5, 0.2595], ["In", 0.25, 0.75, 0.2595], ["In", 0.5, 0.0, 0.2595], ["In", 0.75, 0.25, 0.2595], ["In", 0.5, 0.5, 0.2595], ["In", 0.75, 0.75, 0.2595], ["P", 0.125, 0.375, 0.2162], ["P", 0.375, 0.125, 0.2162], ["P", 0.125, 0.875, 0.2162], ["P", 0.375, 0.625, 0.2162], ["P", 0.625, 0.375, 0.2162], ["P", 0.875, 0.125, 0.2162], ["P", 0.625, 0.875, 0.2162], ["P", 0.875, 0.625, 0.2162], ["In", 0.0, 0.25, 0.173], ["In", 0.25, 0.0, 0.173], ["In", 0.0, 0.75, 0.173], ["In", 0.25, 0.5, 0.173], ["In", 0.5, 0.25, 0.173], ["In", 0.75, 0.0, 0.173], ["In", 0.5, 0.75, 0.173], ["In", 0.75, 0.5, 0.173], ["P", 0.125, 0.125, 0.1297], ["P", 0.375, 0.375, 0.1297], ["P", 0.125, 0.625, 0.1297], ["P", 0.375, 0.875, 0.1297], ["P", 0.625, 0.125, 0.1297], ["P", 0.875, 0.375, 0.1297], ["P", 0.625, 0.625, 0.1297], ["P", 0.875, 0.875, 0.1297], ["In", 0.9959, 0.0026, 0.0864], ["In", 0.2405, 0.2538, 0.084], ["In", 0.0043, 0.4939, 0.0859], ["In", 0.2505, 0.7487, 0.0876], ["In", 0.4974, 0.0015, 0.087], ["In", 0.7521, 0.2503, 0.0861], ["In", 0.5001, 0.5032, 0.0872], ["In", 0.7455, 0.7527, 0.0862], ["P", 0.109, 0.3688, 0.036], ["P", 0.3606, 0.1141, 0.045], ["P", 0.1188, 0.8665, 0.0456], ["P", 0.3783, 0.6301, 0.0429], ["P", 0.626, 0.3818, 0.0449], ["P", 0.8776, 0.1294, 0.041], ["P", 0.6164, 0.8751, 0.0407], ["P", 0.862, 0.6103, 0.0454], ["In", 0.9597, 0.2623, 0.9849], ["In", 0.2183, 0.0065, 0.9987], ["In", 0.9965, 0.7291, 0.0084], ["In", 0.2646, 0.4897, 0.003], ["In", 0.4914, 0.2502, 0.0107], ["In", 0.7295, 0.0182, 0.002], ["In", 0.4623, 0.7772, 0.9967], ["In", 0.757, 0.481, 0.9953], ["La", 0.3553, 0.4375, 0.7627], ["O", 0.614, 0.4298, 0.9148], ["Al", 0.0095, 0.2207, 0.7968], ["N", 0.0928, 0.5941, 0.6436], ["N", 0.8482, 0.3627, 0.8745], ["Al", 0.1489, 0.9154, 0.649], ["O", 0.9342, 0.8487, 0.4444], ["O", 0.7697, 0.2222, 0.6686], ["N", 0.7811, 0.5594, 0.9404], ["Al", 0.2835, 0.9591, 0.8639], ["O", 0.3161, 0.8269, 0.8839], ["N", 0.5805, 0.4459, 0.5926], ["O", 0.6776, 0.6657, 0.7687], ["Al", 0.7597, 0.2461, 0.8541], ["Al", 0.395, 0.9066, 0.7032], ["O", 0.7429, 0.4273, 0.736], ["Al", 0.3471, 0.4616, 0.8694], ["Al", 0.8088, 0.1155, 0.4926], ["O", 0.1953, 0.5944, 0.9611], ["La", 0.9921, 0.4497, 0.7451], ["Al", 0.5723, 0.2133, 0.4899], ["O", 0.7919, 0.0981, 0.8466], ["O", 0.6739, 0.3136, 0.8182], ["O", 0.3464, 0.1192, 0.6068], ["Al", 0.3765, 0.7234, 0.8526], ["Al", 0.9467, 0.0346, 0.9357], ["Al", 0.1476, 0.5695, 0.8316], ["Al", 0.6877, 0.379, 0.5611], ["La", 0.86, 0.7659, 0.7625], ["Al", 0.1788, 0.4808, 0.4914], ["O", 0.3054, 0.2167, 0.8315], ["Al", 0.7637, 0.0126, 0.8909], ["O", 0.8966, 0.9408, 0.897], ["Al", 0.273, 0.0857, 0.6491], ["O", 0.4073, 0.253, 0.7475], ["N", 0.0606, 0.838, 0.6114], ["N", 0.7956, 0.3231, 0.9635], ["Al", 0.6337, 0.1733, 0.6527], ["Al", 0.2781, 0.2329, 0.5828], ["N", 0.1784, 0.6403, 0.4883], ["Al", 0.925, 0.8218, 0.8666], ["O", 0.7689, 0.8777, 0.5892], ["O", 0.152, 0.6108, 0.8821], ["O", 0.1707, 0.0473, 0.737], ["O", 0.3822, 0.3664, 0.9842], ["Al", 0.7092, 0.9236, 0.5435], ["N", 0.2626, 0.3983, 0.9103], ["N", 0.0126, 0.5311, 0.8077], ["La", 0.3503, 0.0815, 0.7799], ["O", 0.2818, 0.1887, 0.6872], ["Al", 0.3101, 0.7076, 0.7675], ["O", 0.2394, 0.7088, 0.8161], ["O", 0.63, 0.9585, 0.8818], ["Al", 0.9925, 0.3174, 0.8951], ["Al", 0.0356, 0.6726, 0.5131], ["N", 0.4489, 0.6419, 0.5409], ["O", 0.9906, 0.7086, 0.95], ["N", 0.8777, 0.7003, 0.6344], ["La", 0.1675, 0.7844, 0.927], ["N", 0.434, 0.2147, 0.9169], ["Al", 0.5469, 0.5992, 0.5881], ["O", 0.0324, 0.8255, 0.5213], ["N", 0.5235, 0.2829, 0.6631], ["O", 0.4366, 0.6416, 0.7802], ["O", 0.2819, 0.4081, 0.4607], ["Al", 0.9477, 0.5908, 0.6677], ["O", 0.784, 0.4539, 0.5257], ["Al", 0.3195, 0.2926, 0.9437], ["O", 0.7859, 0.3047, 0.5904], ["Al", 0.7692, 0.604, 0.5177], ["Al", 0.7404, 0.3074, 0.7692], ["N", 0.073, 0.8501, 0.6905], ["O", 0.0618, 0.8341, 0.774], ["O", 0.6634, 0.6675, 0.4841], ["O", 0.0735, 0.8264, 0.8625], ["O", 0.8595, 0.8715, 0.8237], ["O", 0.5713, 0.8679, 0.5429], ["O", 0.746, 0.0701, 0.5381], ["O", 0.1459, 0.0053, 0.5558], ["N", 0.6885, 0.1487, 0.4599], ["O", 0.3196, 0.2207, 0.5334], ["O", 0.8513, 0.3751, 0.4492], ["O", 0.0316, 0.4364, 0.4874], ["N", 0.2588, 0.4584, 0.824], ["O", 0.2462, 0.5966, 0.7381], ["Al", 0.4371, 0.1966, 0.7013], ["Al", 0.823, 0.1802, 0.5649], ["O", 0.6674, 0.2219, 0.897], ["N", 0.8885, 0.3184, 0.7865], ["Al", 0.4629, 0.4024, 0.6279], ["O", 0.5522, 0.4526, 0.7738], ["O", 0.8715, 0.6922, 0.8817], ["N", 0.2456, 0.065, 0.8977], ["O", 0.6054, 0.7093, 0.6256], ["N", 0.9138, 0.1007, 0.5977], ["Al", 0.5191, 0.6568, 0.6656], ["La", 0.2409, 0.5545, 0.5935], ["O", 0.929, 0.6258, 0.7174], ["Al", 0.0694, 0.089, 0.59], ["O", 0.4789, 0.0936, 0.4862], ["O", 0.2329, 0.947, 0.8171], ["Al", 0.6225, 0.0425, 0.7515], ["Al", 0.8375, 0.0087, 0.8037], ["O", 0.9528, 0.0875, 0.7852], ["Al", 0.1397, 0.8323, 0.817], ["O", 0.9337, 0.0387, 0.4845], ["Al", 0.5391, 0.3118, 0.8978], ["O", 0.897, 0.6453, 0.4944], ["La", 0.498, 0.9267, 0.6175], ["N", 0.0822, 0.9832, 0.9563], ["O", 0.5477, 0.0158, 0.7953], ["Al", 0.9526, 0.836, 0.6553], ["La", 0.2924, 0.0441, 0.5055], ["La", 0.237, 0.6952, 0.6819], ["O", 0.2431, 0.7701, 0.5618], ["O", 0.5404, 0.7894, 0.9436], ["O", 0.4649, 0.7867, 0.6811], ["Al", 0.1584, 0.5084, 0.9194], ["N", 0.0047, 0.1915, 0.9282], ["O", 0.8582, 0.9479, 0.6629], ["La", 0.4222, 0.3949, 0.53], ["Al", 0.1568, 0.1904, 0.7234], ["Al", 0.5825, 0.4319, 0.8237], ["N", 0.2934, 0.8376, 0.7387], ["N", 0.6475, 0.0469, 0.6245], ["O", 0.5014, 0.3331, 0.469], ["La", 0.9716, 0.2817, 0.6372], ["Al", 0.5657, 0.6767, 0.8044], ["O", 0.6014, 0.1411, 0.9778], ["O", 0.4762, 0.3796, 0.8556], ["La", 0.4742, 0.99, 0.9304], ["Al", 0.6433, 0.538, 0.7445], ["O", 0.1252, 0.0605, 0.6382], ["N", 0.4875, 0.0416, 0.714], ["Al", 0.9168, 0.6069, 0.9209], ["O", 0.0114, 0.4642, 0.9197], ["O", 0.3272, 0.8313, 0.4855], ["N", 0.7642, 0.9633, 0.7567], ["O", 0.1277, 0.2305, 0.59], ["O", 0.8688, 0.2381, 0.5175], ["N", 0.5141, 0.7867, 0.8377], ["O", 0.4238, 0.0236, 0.8583], ["Al", 0.7992, 0.0026, 0.6195], ["Al", 0.5809, 0.7225, 0.5264], ["Al", 0.1223, 0.8589, 0.5628], ["O", 0.9001, 0.4489, 0.6644], ["Al", 0.9251, 0.8912, 0.4934], ["O", 0.0434, 0.624, 0.5614], ["La", 0.6162, 0.6481, 0.9009], ["O", 0.168, 0.1082, 0.4559], ["Al", 0.193, 0.3145, 0.8217], ["Al", 0.9393, 0.408, 0.8296], ["O", 0.3423, 0.3612, 0.5998], ["Al", 0.8911, 0.3766, 0.4989], ["N", 0.1445, 0.2753, 0.7696], ["Al", 0.5429, 0.9383, 0.839], ["O", 0.6209, 0.5686, 0.8374], ["N", 0.4214, 0.5634, 0.6365], ["Al", 0.7655, 0.4159, 0.918], ["O", 0.6081, 0.2814, 0.5333], ["La", 0.8682, 0.0906, 0.7167], ["Al", 0.3178, 0.7201, 0.521], ["O", 0.2348, 0.4579, 0.5375], ["La", 0.7075, 0.4161, 0.6648], ["O", 0.0297, 0.2291, 0.6982], ["N", 0.3046, 0.9337, 0.6578], ["Al", 0.747, 0.7311, 0.604], ["N", 0.6914, 0.6558, 0.5605], ["O", 0.5994, 0.5684, 0.6966], ["O", 0.2285, 0.1895, 0.9669], ["O", 0.4058, 0.5986, 0.8778], ["Al", 0.7142, 0.1978, 0.9474], ["Al", 0.1449, 0.1162, 0.9321], ["O", 0.7825, 0.8673, 0.5035], ["Al", 0.349, 0.161, 0.876], ["O", 0.6933, 0.1805, 0.7475], ["Al", 0.017, 0.6844, 0.6065], ["Al", 0.1443, 0.9, 0.736], ["N", 0.0527, 0.2947, 0.8453], ["N", 0.79, 0.0614, 0.9442], ["O", 0.3415, 0.8945, 0.9732]]}, "definitions": "The barrier for holes is the channel's valence edge less the insulator's, and that for electrons is the insulator's conduction edge less the channel's. By our own rule, the glass's valence edge passes over one filled level for every 20 anions, which in oxides usually puts it 0.2 to 0.7 eV under the highest, and with nitrogen can put it further. Its conduction edge passes over up to as many empty levels that are spread over fewer than ten atoms.", "run_times": ["r²SCAN and HSE06 on the channel's crystal in our DFT code (8 atoms): 28 s on 16 vCPUs (AMD EPYC).", "melt, quench and vibrations of the glass with PET-MAD, 6 runs (115 atoms): 1,833 to 2,928 s each on 4 vCPUs (AMD EPYC, Intel Xeon).", "r²SCAN relaxation of the glass in our DFT code, 6 runs (115 atoms): 141 to 360 s each on 16 vCPUs (AMD EPYC).", "levels of the glass in our DFT code, once with HSE06 and twice with dielectric-dependent PBE0, 6 runs (115 atoms): 188 to 336 s each on 16 vCPUs (AMD EPYC, Intel Xeon).", "melt and quench of the insulator on the channel with PET-MAD, 10 runs (269 atoms): 971 to 1,706 s each on 16 vCPUs (AMD EPYC).", "r²SCAN relaxation of the stack in our DFT code, 10 runs (269 atoms): 377 to 1,032 s each on 16 vCPUs (AMD EPYC, Intel Xeon)."]}